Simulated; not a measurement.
{"formula": "Ti4Fe3Cu", "space_group": "P4/mmm", "property": "magnetic ground state among collinear orders", "method": {"name": "r²SCAN", "program": "dft", "known_error": "On metals of V to Ni other than oxides and halides in our tests, it told rightly whether a magnet has a net moment or is an antiferromagnet in 82 of 96, made strong magnets' net moments 14% too large on average, and gave moments to 13 of 22 that have no magnetic order. Its competing phases and elements may have used any of our builds. Put on one zero, their energies agreed within 0.13 meV per atom in nine of ten, but about one magnetic run in fifty ended in another state."}, "notes": ["The moments are spins alone, and a site's is that within a sphere whose radius is about 0.4 of its atom's shortest bond.", "A label such as Ti1 counts that element's sites, in the structure's order.", "Moments that are too large can reverse the polarisation's sign, as they do in iron.", "r²SCAN puts the magnetic metals Cr, Fe and Co too low in energy beside many of their compounds, so one that has been made can seem unstable, most of all where that element is among its competing phases.", "In our tests r²SCAN made most magnetic metals' net moments too large, a few by over half. A weak moment can be several times too large, and even a large one may not be real."], "caution": "Some of these results are doubtful; see the notes after them.", "values": {"magnetic_order": "ferrimagnetic", "kind_of_order_is_decided_in_this_method": true, "net_moment_μB_per_formula_unit": 0.41, "magnetisation_T": 0.044, "site_moments_μB": {"Ti1": -0.7, "Ti2": -0.58, "Fe1": 1.34, "Fe2": 1.52, "Cu": -0.06}, "spin_polarisation_at_fermi_level_percent": -6, "list_of_orders": [{"order": "the ground state's order (spins opposed in all of the Fe2–Ti2 pairs at 2.54 Å, all of the Fe1–Ti1 pairs at 2.58 Å, none of the Fe1–Fe1 pairs at 2.99 Å, none of the Ti2–Ti2 pairs at 3.24 Å and none of the Fe2–Fe2 pairs at 6.06 Å)", "energy_meV_per_magnetic_atom": 0}, {"order": "spins opposed in all of the Fe2–Ti2 pairs at 2.54 Å, all of the Fe1–Ti1 pairs at 2.58 Å, none of the Fe1–Fe1 pairs at 2.99 Å, all of the Ti2–Ti2 pairs at 3.24 Å and all of the Fe2–Fe2 pairs at 6.06 Å", "energy_meV_per_magnetic_atom": 2.3}, {"order": "spins opposed in all of the Fe2–Ti2 pairs at 2.54 Å, all of the Ti2–Ti2 pairs at 3.24 Å and all of the Fe2–Fe2 pairs at 6.06 Å (0.4 μB on Ti and 1.4 μB on only 2/3 of the Fe)", "energy_meV_per_magnetic_atom": 27}]}, "structure": {"cell": {"a": 2.995, "c": 12.049}, "sites": [["Ti", "2g", 0, 0, 0.1221], ["Ti", "2g", 0, 0, 0.3657], ["Fe", "1c", 0.5, 0.5, 0], ["Fe", "2h", 0.5, 0.5, 0.2496], ["Cu", "1d", 0.5, 0.5, 0.5]], "relaxed_in": "r²SCAN", "starting_structure": "a calculated one from the Alexandria database"}, "ground_state": {"method": "r²SCAN", "program": "dft", "energy_above_hull_meV_per_atom": 25}, "notes_on_the_results": {"notes": ["By their coarse meshes of k-points, the list's energies can be several meV off.", "The polarisation is averaged over about 0.1 eV, and is negative since it favours the minority spin.", "This is the lowest state found from 62 collinear starts. The list's distances and energies, per Fe, are from rougher runs with fewer k-points, on the structure relaxed from parallel spins. Some spins of a parallel start turned over by themselves, so there is no relaxed parallel state to compare with. The list leaves out further states, from +51 up."]}}